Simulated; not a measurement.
{"formula": "La3Ge", "space_group": "Pnma", "property": "Bader charges", "method": {"name": "r²SCAN, with Bader's analysis of the density", "program": "our DFT code", "known_error": "In our tests on over 100 crystals, our DFT code's and VASP's mean charges of an element differed by 0.01 e in the median, and by about 0.3 e at most, in perchlorates, where our DFT code's match a calculation with all the electrons."}, "notes": ["A Bader charge is not an oxidation state: in a salt it's usually smaller, and in an alloy it also counts how the atoms share the space.", "Our own script averages the atoms' charges, and gives any maximum of the density on a bond between two like atoms of a non-metal or metalloid to those atoms.", "Electrons between the atoms, as in an electride, count as an atom's unless the density has a maximum there."], "caution": "The crystal's structure or ground state is in some doubt; see the notes after the results.", "structure": {"cell": {"a": 8.157, "b": 9.79, "c": 6.703}, "sites": [["La", "4c", 0.0289, 0.25, 0.1373], ["La", "8d", 0.1819, 0.0574, 0.6319], ["Ge", "4c", 0.3759, 0.25, 0.9249]], "relaxed_in": "r²SCAN", "starting_structure": "a calculated one from the Open Quantum Materials Database"}, "values": {"mean_charges_e": {"La": 0.66, "Ge": -1.98}, "mean_basin_volumes_Å3": {"La": 33.0, "Ge": 34.7}}, "ground_state": {"method": "r²SCAN", "program": "our DFT code", "energy_above_hull_meV_per_atom": 21, "magnetic_order": "ferromagnetic", "kind_of_order_is_decided_in_this_method": false}, "notes_on_the_results": {"notes": ["The remaining notes are on the crystal's structure and ground state.", "The magnetic order is undecided, since a rougher run with opposed spins, which are slight within the atomic spheres, ended near or below parallel spins and wasn't followed up. DFT often gives a metal weak moments that the real one lacks, so this one's may not be real."]}, "run_times": {"this_property": ["Our DFT code, r²SCAN single point with Bader charges, 2 runs (16 atoms, 210 k-points, spin-polarised): 65 s to 1.8 min each on 16 vCPUs (AMD EPYC)."]}}